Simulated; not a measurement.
{"formula": "Ta2Pt3S8", "space_group": "Pbam", "property": "Seebeck coefficient against doping and temperature", "of": {"carriers": "electrons"}, "method": {"name": "Boltzmann equation at a constant relaxation time, on HSE06's bands with spin–orbit coupling, as our own script fitted them to its levels and r²SCAN's", "program": "The DFT code and BoltzTraP2 26.3.1", "known_error": "In our tests on 16 doped crystals with gaps under 1 eV in r²SCAN, it missed 66 measured coefficients by 20 μV/K in the median, and nine in ten by under 70."}, "notes": ["BoltzTraP2 interpolated the bands from 247 k-points that symmetry leaves distinct, and misses further points near the edges by about 2 meV.", "Each mass is that of one parabolic band with as many electrons and the same conductivity or Seebeck coefficient. Those are of the electrons alone, and count the undoped crystal's own among them.", "While one sign of carrier conducts, the coefficient depends on how the relaxation time changes with energy, and not on its length. The second set of values has scattering in proportion to the density of states, which in doped crystals missed measurements by more, nearly always falling short, and sometimes had the wrong sign.", "The highest power factor is sought among the dopings of 10¹⁷ to 10²¹ per cm³ that give the coefficient the carriers' own sign, and leave the Fermi level within 0.5 eV of the gap.", "Doping only moves the Fermi level in the static crystal's bands, which is crude at 10²¹ per cm³. Phonon drag and polarons are left out, and whether the crystal can be so doped or so heated isn't calculated."], "caution": "Some of these results are doubtful; see the notes after them.", "values": {"net_doping_per_cm3": [1e+18, 1e+19, 1e+20, 1e+21], "seebeck_coefficient_microvolt_per_K": {"300 K": [-530, -336, -164, -21], "600 K": [-620, -422, -228, -46], "900 K": [-641, -458, -260, -69]}, "seebeck_coefficient_with_scattering_by_density_of_states_microvolt_per_K": {"300 K": [-453, -260, -114, -16], "600 K": [-583, -387, -208, -36], "900 K": [-625, -440, -248, -54]}, "seebeck_coefficient_by_axis_microvolt_per_K": {"a": {"300 K": [-480, -284, -100, -93], "600 K": [-628, -432, -262, -139], "900 K": [-633, -553, -368, -163]}, "b": {"300 K": [-484, -288, -104, -82], "600 K": [-565, -368, -178, -116], "900 K": [-544, -442, -256, -136]}, "c": {"300 K": [-536, -341, -169, -14], "600 K": [-622, -424, -229, -34], "900 K": [-645, -454, -256, -54]}}, "conductivity_over_relaxation_time_1e18_per_ohm_m_s": {"300 K": [0.047, 0.47, 4.4, 36], "600 K": [0.042, 0.42, 4.1, 35], "900 K": [0.041, 0.4, 3.9, 34]}, "conductivity_over_relaxation_time_by_axis_1e18_per_ohm_m_s": {"a": {"300 K": [0.0057, 0.055, 0.39, 7.7], "600 K": [0.0037, 0.037, 0.34, 9.0], "900 K": [0.005, 0.046, 0.47, 11]}, "b": {"300 K": [0.0086, 0.084, 0.62, 3.0], "600 K": [0.0049, 0.049, 0.41, 3.5], "900 K": [0.0042, 0.039, 0.36, 4.0]}, "c": {"300 K": [0.13, 1.3, 12, 98], "600 K": [0.12, 1.2, 12, 94], "900 K": [0.11, 1.1, 11, 88]}}, "undoped_seebeck_coefficient_microvolt_per_K": {"600 K": -385, "900 K": -332}, "undoped_seebeck_coefficient_with_scattering_by_density_of_states_microvolt_per_K": {"600 K": -392, "900 K": -370}, "undoped_seebeck_coefficient_by_axis_microvolt_per_K": {"a": {"600 K": 830, "900 K": 450}, "b": {"600 K": 578, "900 K": 451}, "c": {"600 K": -730, "900 K": -557}}, "undoped_conductivity_over_relaxation_time_1e18_per_ohm_m_s": {"600 K": 0.00011, "900 K": 0.008}, "undoped_conductivity_over_relaxation_time_by_axis_1e18_per_ohm_m_s": {"a": {"600 K": 4.8e-05, "900 K": 0.0031}, "b": {"600 K": 3.4e-05, "900 K": 0.0023}, "c": {"600 K": 0.00026, "900 K": 0.019}}, "undoped_carriers_of_each_sign_per_cm3": {"600 K": 1800000000000000.0, "900 K": 1.4e+17}, "fermi_level_above_the_conduction_band_bottom_eV": {"300 K": [-0.09, -0.03, 0.05, 0.28], "600 K": [-0.24, -0.12, 0.01, 0.28], "900 K": [-0.41, -0.23, -0.04, 0.27]}, "conductivity_mass_in_electron_masses": {"300 K": [0.6, 0.61, 0.65, 0.78], "600 K": [0.67, 0.67, 0.68, 0.79], "900 K": [0.71, 0.71, 0.72, 0.82]}, "seebeck_mass_in_electron_masses": {"300 K": [1.3, 1.4, 1.5, 0.71], "600 K": [1.3, 1.3, 1.3, 0.77], "900 K": [1.2, 1.2, 1.1, 0.78]}, "highest_power_factor_over_relaxation_time_1e10_W_per_m_K2_s": {"300 K": 12, "600 K": 24, "900 K": 32}, "doping_at_that_power_factor_per_cm3": {"300 K": 2e+20, "600 K": 2e+20, "900 K": 3e+20}, "seebeck_coefficient_at_that_power_factor_microvolt_per_K": {"300 K": -132, "600 K": -168, "900 K": -178}, "gap_of_these_bands_eV": 1.15}, "structure": {"cell": {"a": 10.618, "b": 14.634, "c": 3.46}, "sites": [["Pt", "2a", 0, 0, 0], ["Pt", "4g", 0.1416, 0.2751, 0], ["Ta", "4h", 0.199, 0.8761, 0.5], ["S", "4g", 0.0321, 0.8427, 0], ["S", "4g", 0.2204, 0.9982, 0], ["S", "4h", 0.0703, 0.372, 0.5], ["S", "4h", 0.2362, 0.7107, 0.5]], "relaxed_in": "r²SCAN", "starting_structure": "a calculated one from the Materials Project"}, "ground_state": {"method": "r²SCAN", "program": "dft", "energy_above_hull_meV_per_atom": 0, "magnetic_order": "none"}, "notes_on_the_results": {"notes": ["The bands are r²SCAN's, corrected by a fit to HSE06's own levels at 48 k-points. Near the edges the fit misses a point that is left out of it by about 13 meV, on average.", "The bands have a gap of 1.15 eV, against a gap of 0.80 eV in r²SCAN with spin–orbit coupling.", "Within 0.3 eV of their bottom, the conduction bands have minima at the zone-boundary point k = (0, 0, 0.5) (one valley) and at Γ (one valley, 0.19 eV higher). Here k is in the reciprocal axes of the conventional cell. Near the valence band's top the fit misses one of HSE06's own levels by 55 meV. Valleys with a barrier of under 15 meV between them count as one.", "The undoped crystal's own electrons and holes change the coefficient by 10 μV/K or more up to 10¹⁸ per cm³ at 900 K, and the second set's often at heavier doping and lower temperature too. Those values hang on the gap, and on giving electrons and holes the same relaxation time.", "The undoped values hang on the gap, and the coefficient above all on the assumption that electrons and holes have the same relaxation time. At 600 K they hold only for a perfect crystal, since a real one's defects can outnumber so few carriers. At 600 K the coefficient can be tens of μV/K off, since the sums count no state over 18 kT from the Fermi level. At 300 K the gap is too wide for the sums to give them.", "The values without an axis are for grains of all orientations side by side. It can conduct under 5% as well along a and along b as it does at best, so the coefficient there is of little use, and a few carriers of the other sign can set it.", "The remaining notes are on the crystal's structure and ground state.", "At its size, the gap in r²SCAN is typically 20 to 40% too narrow, by our tests, and can be under half the real one."]}, "run_times": {"this_property": ["r²SCAN+SOC single point with band energies, 9 runs (26 atoms, 42 k-points): from 28 s (bands at 6 k-points) to 89 s (bands at 48 k-points) on 16 vCPUs (AMD EPYC), summing to 9.1 min.", "Gaussian-process model of a hybrid's correction to the bands, 4 runs: 2 to 4 s each on 4 vCPUs (Intel Xeon), summing to 10 s.", "HSE06+SOC single point with band energies, 7 runs (26 atoms, 10 k-points, bands at 6 k-points, light settings): 1.8 to 2.8 min each on 32 vCPUs, summing to 15 min.", "BoltzTraP2, band interpolation and Boltzmann transport (26 atoms, 16 bands, 247 irreducible k-points): 4 s on 4 vCPUs (Intel Xeon).", "BoltzTraP2, band interpolation and search for valleys (26 atoms, 16 bands, 247 irreducible k-points): 3 s on 4 vCPUs (Intel Xeon).", "Together these used 10 vCPU-hours."]}}